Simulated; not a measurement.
{"formula": "BaP2", "space_group": "P2_1/c", "property": "band gap under pressure", "method": {"name": "r²SCAN+rVV10, from cells of slightly less and more volume with the shape and atoms relaxed, at 0 K", "program": "dft", "known_error": "In our tests of r²SCAN on nine mostly stiff crystals without moments, the gap's dE/d ln V was on average 1.0 eV from the measured one and its dE/dP 7 meV per GPa, though a soft crystal's error per GPa can be many times that."}, "caution": "Some of these results are doubtful; see the notes after them.", "structure": {"cell": {"a": 6.373, "b": 12.168, "c": 7.71, "beta": 126.72}, "sites": [["Ba", "2a", 0, 0, 0], ["Ba", "4e", 0.273, 0.161, 0.6663], ["P", "4e", 0.1765, 0.7054, 0.3478], ["P", "4e", 0.3196, 0.6261, 0.9685], ["P", "4e", 0.432, 0.6077, 0.3047]], "relaxed_in": "r²SCAN+rVV10", "starting_structure": "a calculated one from the Materials Project"}, "values": {"gap_slope_with_pressure_meV_per_GPa": -21.4, "gap_slope_with_log_volume_eV": 0.88, "least_direct_gap_slope_with_log_volume_eV": 0.88, "hydrostatic_bulk_modulus_GPa": 41.3}, "ground_state": {"method": "r²SCAN+rVV10", "program": "dft", "energy_above_hull_meV_per_atom": 0, "band_gap_eV": 0.72, "magnetic_order": "none"}, "notes_on_the_results": {"notes": ["With 2% less and more volume (steps of 0.02 in ln V), and the shape and atoms relaxed, the pressure changes by +0.87 and −0.78 GPa, which is a bulk modulus of 41.3 GPa. Each 1% of volume changes a by 0.30%, b by 0.46% and c by 0.24%, and the angles too.", "The r²SCAN+rVV10 gap changes by −17 meV when squeezed and by +18 meV when stretched, so dE/d ln V is 0.88 eV and dE/dP is −21.4 meV per GPa.", "The gap stays direct, so the least direct gap has nearly the same slope.", "A slope of under 1 eV in the volume is within the method's error, so even its sign is unsure.", "The remaining notes are on the crystal's structure and ground state.", "At its size, the gap in r²SCAN+rVV10 is typically 20 to 40% too narrow, by our tests, and can be under half the real one."]}, "run_times": {"this_property": ["r²SCAN+rVV10 relaxation in a fixed cell, 7 runs (18 atoms, 84 k-points): from 20 s (1 step) to 1.7 min (5 steps) on 16 vCPUs (AMD EPYC), summing to 6.8 min.", "r²SCAN+rVV10 single point with band energies, 3 runs (18 atoms, 48 k-points): from 11 s to 13 s (both of those: bands at 28 k-points) on 16 vCPUs (AMD EPYC), summing to 37 s.", "Together these used 2.0 vCPU-hours."]}}